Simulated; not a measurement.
{"formula": "MgInCr4Se8", "space_group": "F-43m", "property": "surface energy and work function", "of": {"face": "(1 0 0)", "terminations": ["half a plane of In, with 2 Se at 1.23 Å beneath it as cut", "half a plane of In, with 2 Se at 1.23 Å beneath it as cut"]}, "method": {"name": "r²SCAN on a slab", "program": "dft", "known_error": "In our r²SCAN tests on four faces of Fe and Ni, work functions were 0.25 to 1.0 eV too low, and Fe's mean surface energy matched measurement; other magnets' are untested."}, "notes": ["The slab was started in the crystal's magnetic order, and no other was tried at the face.", "The surface stress is rough: in our test on one face of a metal, it went from 0.8 to 1.9 N/m with the mesh and the thickness.", "The moments are sizes, for each element's outermost atoms, however deep those lie. Each is within a sphere whose radius is about 0.4 of its atom's shortest bond, so a change in that bond at the face changes the value by that alone.", "The cut leaves half of one plane on each side, and a face that ends in a whole plane can have very different values.", "The cut breaks 6.8 Cr–Se (2.55 Å) and 3.4 In–Se (2.62 Å) bonds per nm², for the two new faces together.", "The slab's two sides end in the same planes, but their atoms may lie differently, so its energy and stress are their means, and any pair of numbers has one for each.", "The slab is bare and stoichiometric. A learned potential (PET-OMat) chose its cut and starting positions, from which r²SCAN relaxed it, with its middle held. A reconstruction may have been missed, and no other thickness was tried.", "The remaining notes are on the crystal's structure and ground state.", "Without a U, r²SCAN can turn an insulating sulfide or selenide with moments into a metal, as r²SCAN did GaV₄S₈ in our tests, though most such metals had no gap in HSE06 either.", "r²SCAN can give a metal moments that are too large, or that the real one lacks, and can choose the wrong order."], "values": {"mean_surface_energy_J_per_m2": 0.55, "work_function_eV": [5.04, 5.05], "mean_tensile_surface_stress_averaged_over_directions_N_per_m": 1.6, "outer_atoms_move_out_from_slab_middle_A": [{"In": 0.41}, {"In": 0.43}], "moment_within_spheres_of_topmost_atoms_μB": [{"Cr": 2.92}, {"Cr": 2.91}], "their_moment_within_spheres_in_the_crystal_μB": [{"Cr": 3.1}, {"Cr": 3.1}]}, "structure": {"cell": {"a": 10.819}, "sites": [["Mg", "4a", 0, 0, 0], ["In", "4c", 0.25, 0.25, 0.25], ["Cr", "16e", 0.6277, 0.6277, 0.6277], ["Se", "16e", 0.3897, 0.3897, 0.3897], ["Se", "16e", 0.8633, 0.8633, 0.8633]], "relaxed_in": "r²SCAN", "starting_structure": "a guess, made by putting other elements into another crystal's structure, and relaxing or resizing it with learned potentials", "slab": {"atoms": 56, "thickness_A": 10.8, "surface_cell": {"a": 7.65, "b": 15.3, "gamma": 90.0}}}, "ground_state": {"method": "r²SCAN", "program": "dft", "energy_above_hull_meV_per_atom": 12, "magnetic_order": "ferromagnetic"}, "notes_on_the_results": {"notes": ["The slab has a gap of 0.17 eV, at whose middle the Fermi level is taken.", "Another cut of this face gives 0.58 J/m², as the mean of its two sides.", "The remaining notes are on the crystal's structure and ground state.", "The ground state's Fermi level lies about 0.8 eV above a gap of about 0.6 eV, with 1 electron between them for every 14 atoms."]}, "run_times": {"this_property": ["The learned potential PET-OMat, first guess at the structure, which DFT may not use (14 atoms): 7 s on 4 vCPUs (AMD EPYC).", "The learned potential PET-OMat, screening and relaxations of candidate slabs, 3 runs (at most 96 atoms): from 88 s (1 face) to 4.0 min (7 faces) on 16 vCPUs, summing to 7.6 min.", "r²SCAN relaxation in a fixed cell, 6 runs (spin-polarised, cell with vacuum): from 67 s (28 atoms, 25 k-points, 5 steps) to 7.9 min (84 atoms, 12 k-points, 7 steps) on 16 vCPUs, summing to 18 min.", "r²SCAN single point, 11 runs (spin-polarised): from 48 s (28 atoms, 64 k-points, cell with vacuum) to 4.8 min (28 atoms, 384 k-points) on 16 vCPUs (AMD EPYC), summing to 31 min.", "r²SCAN single point with band energies (56 atoms, 32 k-points, bands at 14 k-points, spin-polarised, cell with vacuum): 4.4 min on 16 vCPUs (AMD EPYC).", "Together these used 16 vCPU-hours.", "These runs were for 6 cuts of its faces together."]}}